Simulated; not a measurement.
{"formula": "C24H16F4N2O4", "space_group": "P-1", "property": "band gap", "method": {"name": "HSE06, without phonons or spin–orbit coupling, but for the values that name the coupling", "program": "dft", "known_error": "In our tests on crystals of molecules or rare-gas atoms, HSE06's gap was 2 to 4.6 eV narrower than our G₀W₀'s and 3.8 narrower than one measured band gap, though 0.3 above one edge of absorption."}, "notes": ["Coordinates of k are in the reciprocal axes of the conventional cell."], "structure": {"cell": {"a": 6.794, "b": 6.766, "c": 10.874, "alpha": 91.38, "beta": 89, "gamma": 71.94}, "sites": [["C", "2i", 0.006, 0.4714, 0.3212], ["C", "2i", 0.01, 0.2964, 0.3862], ["C", "2i", 0.1787, 0.1925, 0.4538], ["C", "2i", 0.1774, 0.5432, 0.3187], ["C", "2i", 0.183, 0.7264, 0.2461], ["C", "2i", 0.2562, 0.2016, 0.0682], ["C", "2i", 0.2915, 0.3687, 0.0115], ["C", "2i", 0.3492, 0.265, 0.4544], ["C", "2i", 0.3486, 0.4361, 0.3867], ["C", "2i", 0.3782, 0.7233, 0.8961], ["C", "2i", 0.4264, 0.8859, 0.8418], ["C", "2i", 0.4782, 0.4111, 0.0291], ["H", "2i", 0.1154, 0.1617, 0.0533], ["H", "2i", 0.1737, 0.0592, 0.5055], ["H", "2i", 0.1737, 0.4608, 0.9529], ["H", "2i", 0.2293, 0.7041, 0.8784], ["H", "2i", 0.3157, 0.9928, 0.7846], ["H", "2i", 0.3553, 0.9054, 0.2107], ["H", "2i", 0.4815, 0.1891, 0.5092], ["H", "2i", 0.4824, 0.4902, 0.3844], ["O", "2i", 0.0488, 0.8131, 0.1744], ["O", "2i", 0.349, 0.7807, 0.2673], ["N", "2i", 0.3937, 0.0775, 0.1414], ["F", "2i", 0.1584, 0.7684, 0.6161], ["F", "2i", 0.1684, 0.4323, 0.7362]], "relaxed_in": "r²SCAN+rVV10", "starting_structure": "a measured one from the Crystallography Open Database"}, "values": {"band_gap_eV": 4.06, "gap_type": "indirect, but nearly direct", "valence_top_at": "zone-boundary point k = (0, 0.5, 0)", "conduction_bottom_at": "zone-boundary point k = (0.5, 0.5, −0.5)", "least_direct_gap_eV": 4.09, "least_direct_gap_at": "zone-boundary point k = (0, 0.5, 0)", "band_gap_with_spin_orbit_eV": 4.06}, "ground_state": {"method": "r²SCAN+rVV10", "program": "dft", "energy_above_hull_meV_per_atom": 288, "band_gap_eV": 3.23, "magnetic_order": "none"}, "notes_on_the_results": {"notes": ["Spin–orbit coupling doesn't change the gap in r²SCAN on this structure, and so is taken not to change HSE06's.", "The remaining notes are on the crystal's structure and ground state.", "Its volume ends 7% smaller than in the measured structure from which it began. The calculation leaves out thermal and zero-point expansion."]}, "run_times": {"this_property": ["HSE06 single point with band energies (50 atoms, 12 k-points, bands at 7 k-points): 57 s on 16 vCPUs (Intel Xeon).", "r²SCAN single point, 2 runs (50 atoms): 9 s (24 k-points) and 35 s (90 k-points) on 16 vCPUs (Intel Xeon).", "r²SCAN single point with band energies, 2 runs (50 atoms, 24 k-points): 8 s (bands at 52 k-points) and 23 s (bands at 87 k-points) on 16 vCPUs.", "r²SCAN+SOC single point with band energies (50 atoms, 24 k-points, with a search for the band edges over many further k-points): 13 s on 16 vCPUs (AMD EPYC).", "Together these used 39 vCPU-minutes.", "Of these, the runs added for a study of the band edges with spin–orbit coupling (methods run: r²SCAN, r²SCAN+SOC) used 23 vCPU-minutes.", "A calculation may also rest on runs that weren't added for it."]}}